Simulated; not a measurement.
{"material": "amorphous Ti₀.₈In₀.₂O₁.₃₈N₀.₃₅ on Si", "family": "amorphous insulators on silicon, germanium and other cubic channels", "design": {"channel": "Si", "host": "Ti", "guest": "In", "share": 0.2, "nitrogen": 0.2}, "what": "one periodic stack of amorphous Ti₀.₈In₀.₂O₁.₃₈N₀.₃₅ and Si(001), with two interfaces", "formula": "In9Ti36N19O73Si88", "method": "A stack is periodic, with two abrupt interfaces on Si(001), and has no native oxide, interlayer, hydrogen or fixed charge. The insulator has just enough extra anions to take the electrons of the faces' cut bonds. The insulator was melted and quenched between the faces by the learned potential PET-MAD, with every mass set to 25 u, under restraints that keep the channel whole, its back bonds free of anions, the anions apart and the film unpolarised. Then r²SCAN relaxed it for up to about eight steps at one k-point, with the channel's inner planes held, and lined up the two sides by the potentials at their atoms. The insulator's edges are medians over 6 cells of the glass alone, which PET-MAD quenched and r²SCAN relaxed. They are from PBE0 with 1/ε∞ of exact exchange, in one snapshot of PET-MAD's zero-point and 300 K vibrations. The channel's edges are HSE06's at r²SCAN's lattice, with the valence edge raised as spin–orbit coupling raises r²SCAN's. The code is our DFT code, but for the channel's lattice and spin–orbit shift and the glass's ε∞, which are VASP's.", "check_against_measurements": {"summary": "This method failed its check, against internal photoemission from one group on 12 channels and photoemission from seven groups on silicon. Between channels, a change in the insulator's conduction edge over the channel's valence edge was 0.68 eV off (root mean square), where 0.5 was allowed and predicting no change gives 0.70. A change of insulator was 0.69 eV off for electrons, against 0.64, and 0.87 for holes, against 0.92. Without silica, both were about twice as far off as predicting no change. Against internal photoemission, the conduction edges of insulators other than silica lay 0.5 eV too low on silicon, on average, and 0.5 eV too high on germanium. Barriers for holes were 0.7 eV too high on average, and Al₂O₃'s and HfO₂'s on silicon 0.9 to 2.3 eV too high. Nine of the alloy channels weren't compared, SiGe among them. The channel's gap, which the barrier for electrons subtracts, is unchecked, as are the density, the permittivity and the bonds.", "properties": {}}, "caveats": ["The potential feels no long-range field, and it sets where the ions near the interface end up, and so the interface's dipole. Melting eight pairs again in r²SCAN moved their mean barriers by up to 0.7 eV, and the standard errors leave that out.", "A stack has a gap if r²SCAN gives it over 0.3 eV at its one k-point. The others are averaged in, and the mean is unsound if they are the majority.", "By our own rule, a cell is partly crystallised if its cations' strongest Bragg peak is over half a perfect crystal's. Glassy ones have 0.15 to 0.4 of it, and some lie between.", "The hybrid's gaps of these glasses can miss those of real films by about 2 eV either way. Silica's is 9.9 eV against a measured 8.9 (Afanas'ev and Stesmans, 2000)."], "against_photoemission": "This very pair wasn't compared. In the check's TiO₂ on Si, the barrier for holes is 1.13 eV above one group's measured value. Nitrogen moves the valence edge, and this design may miss by another amount.", "this_stack": {"electron_barrier_ev": null, "hole_barrier_ev": null, "r2scan_gap_at_one_k_point_ev": 0.046}, "mean_of_all_stacks": {"electron_barrier_ev": null, "hole_barrier_ev": null, "percent_with_a_gap": 40.0}, "partly_crystallised": false, "strongest_bragg_peak_of_the_cations": 0.193, "mean_atom_of_the_channel_faces": {"bonds_to_insulator_anions": 2.0, "bonds_to_insulator_cations": 0.062, "bonds_along_the_face": 0.0, "share_with_under_four_bonds": 0.0}, "largest_force_left_ev_angstrom": 0.075, "quench_ps": 13.8, "structure_from_learned_potential": {"lattice_angstrom": [[10.88, 0.0, 0.0], [0.0, 10.88, 0.0], [0.0, 0.0, 31.161]], "sites_fractional": [["Si", 0.0196, 0.028, 0.4359], ["Si", 0.2302, 0.2344, 0.4456], ["Si", 0.9577, 0.4719, 0.4343], ["Si", 0.2659, 0.7376, 0.4446], ["Si", 0.4469, 0.9749, 0.4463], ["Si", 0.7605, 0.2596, 0.4324], ["Si", 0.5129, 0.5187, 0.431], ["Si", 0.7156, 0.7255, 0.4344], ["Si", 0.1235, 0.3743, 0.3974], ["Si", 0.3629, 0.1227, 0.3974], ["Si", 0.1238, 0.8636, 0.3999], ["Si", 0.3718, 0.6276, 0.3901], ["Si", 0.6198, 0.3711, 0.3906], ["Si", 0.8769, 0.1242, 0.39], ["Si", 0.6094, 0.8812, 0.3978], ["Si", 0.8635, 0.6231, 0.3916], ["Si", 0.0034, 0.2525, 0.3491], ["Si", 0.2445, 0.9932, 0.352], ["Si", 0.9987, 0.7488, 0.3515], ["Si", 0.2456, 0.4971, 0.3504], ["Si", 0.4928, 0.2425, 0.3506], ["Si", 0.7441, 0.9965, 0.351], ["Si", 0.4984, 0.7553, 0.3492], ["Si", 0.7451, 0.4962, 0.3476], ["Si", 0.125, 0.125, 0.3055], ["Si", 0.375, 0.375, 0.3055], ["Si", 0.125, 0.625, 0.3055], ["Si", 0.375, 0.875, 0.3055], ["Si", 0.625, 0.125, 0.3055], ["Si", 0.875, 0.375, 0.3055], ["Si", 0.625, 0.625, 0.3055], ["Si", 0.875, 0.875, 0.3055], ["Si", 0.0, 0.0, 0.2619], ["Si", 0.25, 0.25, 0.2619], ["Si", 0.0, 0.5, 0.2619], ["Si", 0.25, 0.75, 0.2619], ["Si", 0.5, 0.0, 0.2619], ["Si", 0.75, 0.25, 0.2619], ["Si", 0.5, 0.5, 0.2619], ["Si", 0.75, 0.75, 0.2619], ["Si", 0.125, 0.375, 0.2182], ["Si", 0.375, 0.125, 0.2182], ["Si", 0.125, 0.875, 0.2182], ["Si", 0.375, 0.625, 0.2182], ["Si", 0.625, 0.375, 0.2182], ["Si", 0.875, 0.125, 0.2182], ["Si", 0.625, 0.875, 0.2182], ["Si", 0.875, 0.625, 0.2182], ["Si", 0.0, 0.25, 0.1746], ["Si", 0.25, 0.0, 0.1746], ["Si", 0.0, 0.75, 0.1746], ["Si", 0.25, 0.5, 0.1746], ["Si", 0.5, 0.25, 0.1746], ["Si", 0.75, 0.0, 0.1746], ["Si", 0.5, 0.75, 0.1746], ["Si", 0.75, 0.5, 0.1746], ["Si", 0.125, 0.125, 0.1309], ["Si", 0.375, 0.375, 0.1309], ["Si", 0.125, 0.625, 0.1309], ["Si", 0.375, 0.875, 0.1309], ["Si", 0.625, 0.125, 0.1309], ["Si", 0.875, 0.375, 0.1309], ["Si", 0.625, 0.625, 0.1309], ["Si", 0.875, 0.875, 0.1309], ["Si", 0.0067, 0.9938, 0.0894], ["Si", 0.2504, 0.2533, 0.0877], ["Si", 0.9996, 0.5029, 0.0849], ["Si", 0.253, 0.7476, 0.0841], ["Si", 0.5032, 0.9967, 0.0854], ["Si", 0.749, 0.2514, 0.0886], ["Si", 0.4926, 0.5069, 0.0875], ["Si", 0.75, 0.7508, 0.0839], ["Si", 0.1267, 0.376, 0.0426], ["Si", 0.3862, 0.1368, 0.0457], ["Si", 0.1337, 0.8819, 0.0416], ["Si", 0.3685, 0.6166, 0.0371], ["Si", 0.6271, 0.3867, 0.0488], ["Si", 0.8764, 0.118, 0.0506], ["Si", 0.6236, 0.8751, 0.0369], ["Si", 0.8793, 0.6272, 0.0382], ["Si", 0.0074, 0.2289, 0.0063], ["Si", 0.2345, 0.0469, 0.0026], ["Si", 0.9913, 0.7781, 0.9964], ["Si", 0.273, 0.4512, 0.991], ["Si", 0.5017, 0.2769, 0.0017], ["Si", 0.784, 0.9875, 0.9999], ["Si", 0.5164, 0.7219, 0.9928], ["Si", 0.7256, 0.5157, 0.998], ["N", 0.2585, 0.1575, 0.583], ["O", 0.3767, 0.5817, 0.6884], ["Ti", 0.2015, 0.9949, 0.7948], ["N", 0.1721, 0.4865, 0.7363], ["Ti", 0.6454, 0.7805, 0.687], ["In", 0.6169, 0.0894, 0.682], ["O", 0.1237, 0.1275, 0.4521], ["O", 0.6277, 0.4962, 0.7799], ["N", 0.7583, 0.794, 0.4814], ["O", 0.76, 0.0105, 0.5434], ["In", 0.3114, 0.7842, 0.543], ["Ti", 0.512, 0.3006, 0.8742], ["Ti", 0.8695, 0.2995, 0.7315], ["O", 0.1947, 0.0559, 0.7393], ["O", 0.6593, 0.3364, 0.8909], ["Ti", 0.4161, 0.7899, 0.7927], ["O", 0.4152, 0.4347, 0.8856], ["Ti", 0.1031, 0.8113, 0.8991], ["Ti", 0.7159, 0.6435, 0.7669], ["Ti", 0.6811, 0.1569, 0.5303], ["N", 0.3645, 0.6271, 0.7809], ["Ti", 0.761, 0.2638, 0.9416], ["O", 0.4552, 0.1531, 0.896], ["Ti", 0.3227, 0.9864, 0.7039], ["Ti", 0.9378, 0.786, 0.8048], ["Ti", 0.2752, 0.4225, 0.6917], ["O", 0.6115, 0.2314, 0.9699], ["Ti", 0.3166, 0.1857, 0.6421], ["N", 0.3053, 0.1187, 0.8244], ["O", 0.8615, 0.3628, 0.4477], ["O", 0.4184, 0.4605, 0.4653], ["N", 0.9825, 0.3587, 0.6043], ["O", 0.2632, 0.8471, 0.8097], ["Ti", 0.0707, 0.1514, 0.7032], ["O", 0.0056, 0.7624, 0.5098], ["O", 0.3609, 0.8523, 0.4585], ["O", 0.4404, 0.4033, 0.7347], ["O", 0.7008, 0.346, 0.7134], ["Ti", 0.8718, 0.8761, 0.5118], ["O", 0.1941, 0.2013, 0.8951], ["O", 0.0384, 0.9581, 0.9043], ["O", 0.9988, 0.7513, 0.8597], ["O", 0.7834, 0.2577, 0.5571], ["Ti", 0.4757, 0.58, 0.7364], ["O", 0.5878, 0.0123, 0.8194], ["O", 0.4207, 0.4865, 0.5551], ["Ti", 0.4724, 0.6713, 0.609], ["Ti", 0.2094, 0.5417, 0.7907], ["In", 0.8622, 0.0158, 0.8986], ["O", 0.8812, 0.8775, 0.9858], ["O", 0.0621, 0.1131, 0.8185], ["O", 0.7608, 0.0923, 0.6334], ["O", 0.5208, 0.7844, 0.6503], ["Ti", 0.9277, 0.0595, 0.7818], ["In", 0.2212, 0.6868, 0.6657], ["O", 0.1607, 0.4591, 0.5404], ["Ti", 0.5772, 0.3387, 0.7585], ["O", 0.1154, 0.1328, 0.9913], ["Ti", 0.6652, 0.8651, 0.8404], ["N", 0.1941, 0.4132, 0.8363], ["O", 0.2044, 0.4814, 0.945], ["O", 0.9964, 0.5288, 0.4802], ["In", 0.6223, 0.6899, 0.5171], ["N", 0.431, 0.0755, 0.6654], ["O", 0.7544, 0.7254, 0.8194], ["O", 0.9908, 0.9297, 0.6351], ["O", 0.2759, 0.899, 0.892], ["O", 0.1894, 0.0508, 0.6594], ["Ti", 0.0715, 0.617, 0.5206], ["N", 0.9823, 0.1084, 0.5826], ["O", 0.1914, 0.9076, 0.5678], ["O", 0.3045, 0.6886, 0.6065], ["N", 0.495, 0.7574, 0.5583], ["O", 0.0322, 0.2358, 0.7495], ["O", 0.9519, 0.019, 0.7224], ["O", 0.2939, 0.8333, 0.6968], ["N", 0.8713, 0.7194, 0.7482], ["O", 0.574, 0.5319, 0.6271], ["Ti", 0.0084, 0.5916, 0.7349], ["N", 0.5225, 0.2147, 0.5532], ["O", 0.5654, 0.7465, 0.757], ["Ti", 0.8442, 0.2556, 0.6131], ["O", 0.8156, 0.1919, 0.7745], ["O", 0.3942, 0.336, 0.6448], ["O", 0.8999, 0.4617, 0.7403], ["N", 0.0365, 0.6689, 0.6804], ["O", 0.7733, 0.0686, 0.9565], ["O", 0.2079, 0.262, 0.6864], ["O", 0.781, 0.7761, 0.6495], ["In", 0.9315, 0.84, 0.6929], ["O", 0.1798, 0.4851, 0.6473], ["Ti", 0.8395, 0.6849, 0.5998], ["O", 0.696, 0.1916, 0.4728], ["Ti", 0.3876, 0.7715, 0.8925], ["O", 0.9453, 0.9926, 0.4786], ["O", 0.7355, 0.619, 0.5656], ["O", 0.2618, 0.6577, 0.8832], ["Ti", 0.8613, 0.9953, 0.5991], ["N", 0.24, 0.6568, 0.4941], ["O", 0.628, 0.6242, 0.984], ["In", 0.5253, 0.3645, 0.5956], ["O", 0.9258, 0.2391, 0.6787], ["O", 0.458, 0.7602, 0.9463], ["N", 0.6144, 0.6166, 0.4543], ["O", 0.8376, 0.9495, 0.8156], ["O", 0.3051, 0.0335, 0.9571], ["O", 0.9185, 0.2688, 0.9681], ["N", 0.6514, 0.6037, 0.7062], ["Ti", 0.3751, 0.1594, 0.5318], ["Ti", 0.3086, 0.0783, 0.9007], ["Ti", 0.316, 0.4643, 0.5126], ["Ti", 0.6991, 0.482, 0.666], ["O", 0.8388, 0.2001, 0.89], ["O", 0.5245, 0.2728, 0.814], ["O", 0.4475, 0.0401, 0.494], ["O", 0.0612, 0.7424, 0.9517], ["Ti", 0.1777, 0.2329, 0.8385], ["O", 0.7192, 0.8923, 0.8912], ["O", 0.0432, 0.9043, 0.7856], ["O", 0.8667, 0.8327, 0.5721], ["O", 0.7615, 0.4349, 0.957], ["O", 0.6968, 0.3283, 0.6313], ["Ti", 0.0178, 0.5081, 0.6282], ["N", 0.3898, 0.3592, 0.9813], ["O", 0.0716, 0.6461, 0.7888], ["O", 0.8457, 0.5379, 0.644], ["O", 0.4065, 0.9675, 0.7598], ["N", 0.4979, 0.7894, 0.847], ["O", 0.0015, 0.6177, 0.5824], ["O", 0.5526, 0.1682, 0.7429], ["In", 0.8388, 0.3675, 0.8481], ["Ti", 0.4784, 0.1001, 0.7931], ["Ti", 0.2603, 0.4858, 0.8889], ["O", 0.6841, 0.93, 0.7082], ["Ti", 0.123, 0.0138, 0.6035], ["In", 0.1133, 0.2791, 0.5631], ["N", 0.2824, 0.275, 0.4966]]}, "structure_after_r2scan": {"lattice_angstrom": [[10.88, 0.0, 0.0], [0.0, 10.88, 0.0], [0.0, 0.0, 31.161]], "sites_fractional": [["Si", 0.0248, 0.027, 0.4352], ["Si", 0.2324, 0.2344, 0.4455], ["Si", 0.963, 0.4708, 0.4345], ["Si", 0.2751, 0.738, 0.4436], ["Si", 0.4543, 0.9745, 0.4444], ["Si", 0.7679, 0.2589, 0.4315], ["Si", 0.5182, 0.5144, 0.4303], ["Si", 0.7203, 0.7234, 0.4334], ["Si", 0.1264, 0.3741, 0.3972], ["Si", 0.3665, 0.1232, 0.3973], ["Si", 0.1281, 0.8624, 0.3998], ["Si", 0.3767, 0.6246, 0.3896], ["Si", 0.6246, 0.3681, 0.3903], ["Si", 0.882, 0.123, 0.3894], ["Si", 0.6147, 0.8807, 0.3972], ["Si", 0.8687, 0.6216, 0.3915], ["Si", 0.005, 0.2534, 0.3488], ["Si", 0.2462, 0.9941, 0.352], ["Si", 0.0008, 0.7493, 0.3512], ["Si", 0.2469, 0.4974, 0.35], ["Si", 0.4946, 0.2429, 0.3503], ["Si", 0.7463, 0.9977, 0.3505], ["Si", 0.5001, 0.7559, 0.3491], ["Si", 0.7471, 0.4966, 0.3477], ["Si", 0.125, 0.125, 0.3055], ["Si", 0.375, 0.375, 0.3055], ["Si", 0.125, 0.625, 0.3055], ["Si", 0.375, 0.875, 0.3055], ["Si", 0.625, 0.125, 0.3055], ["Si", 0.875, 0.375, 0.3055], ["Si", 0.625, 0.625, 0.3055], ["Si", 0.875, 0.875, 0.3055], ["Si", 0.0, 0.0, 0.2619], ["Si", 0.25, 0.25, 0.2619], ["Si", 0.0, 0.5, 0.2619], ["Si", 0.25, 0.75, 0.2619], ["Si", 0.5, 0.0, 0.2619], ["Si", 0.75, 0.25, 0.2619], ["Si", 0.5, 0.5, 0.2619], ["Si", 0.75, 0.75, 0.2619], ["Si", 0.125, 0.375, 0.2182], ["Si", 0.375, 0.125, 0.2182], ["Si", 0.125, 0.875, 0.2182], ["Si", 0.375, 0.625, 0.2182], ["Si", 0.625, 0.375, 0.2182], ["Si", 0.875, 0.125, 0.2182], ["Si", 0.625, 0.875, 0.2182], ["Si", 0.875, 0.625, 0.2182], ["Si", 0.0, 0.25, 0.1746], ["Si", 0.25, 0.0, 0.1746], ["Si", 0.0, 0.75, 0.1746], ["Si", 0.25, 0.5, 0.1746], ["Si", 0.5, 0.25, 0.1746], ["Si", 0.75, 0.0, 0.1746], ["Si", 0.5, 0.75, 0.1746], ["Si", 0.75, 0.5, 0.1746], ["Si", 0.125, 0.125, 0.1309], ["Si", 0.375, 0.375, 0.1309], ["Si", 0.125, 0.625, 0.1309], ["Si", 0.375, 0.875, 0.1309], ["Si", 0.625, 0.125, 0.1309], ["Si", 0.875, 0.375, 0.1309], ["Si", 0.625, 0.625, 0.1309], ["Si", 0.875, 0.875, 0.1309], ["Si", 0.008, 0.9934, 0.0898], ["Si", 0.251, 0.2536, 0.0872], ["Si", 0.9986, 0.5039, 0.0852], ["Si", 0.2528, 0.7476, 0.0842], ["Si", 0.5032, 0.9966, 0.0855], ["Si", 0.7506, 0.2497, 0.0892], ["Si", 0.493, 0.505, 0.0871], ["Si", 0.7503, 0.7493, 0.0842], ["Si", 0.123, 0.376, 0.0428], ["Si", 0.3861, 0.1357, 0.0449], ["Si", 0.1348, 0.8829, 0.0416], ["Si", 0.3688, 0.6174, 0.037], ["Si", 0.6312, 0.3849, 0.0493], ["Si", 0.8783, 0.1177, 0.0513], ["Si", 0.6224, 0.8714, 0.0377], ["Si", 0.8796, 0.6283, 0.0378], ["Si", 0.0082, 0.226, 0.0062], ["Si", 0.2355, 0.0455, 0.0019], ["Si", 0.9915, 0.7819, 0.9971], ["Si", 0.2671, 0.4558, 0.992], ["Si", 0.5041, 0.2775, 0.0017], ["Si", 0.7811, 0.9859, 0.0031], ["Si", 0.5192, 0.7188, 0.9931], ["Si", 0.7285, 0.5134, 0.9984], ["N", 0.2731, 0.1495, 0.581], ["O", 0.3937, 0.5708, 0.6862], ["Ti", 0.2116, 0.9844, 0.792], ["N", 0.192, 0.4797, 0.7357], ["Ti", 0.6593, 0.7737, 0.6847], ["In", 0.6333, 0.0847, 0.68], ["O", 0.1267, 0.1269, 0.4526], ["O", 0.644, 0.4872, 0.7771], ["N", 0.7675, 0.7879, 0.4805], ["O", 0.7693, 0.0054, 0.5426], ["In", 0.3284, 0.7852, 0.5419], ["Ti", 0.5272, 0.2806, 0.8736], ["Ti", 0.8887, 0.2901, 0.7282], ["O", 0.2104, 0.0448, 0.7368], ["O", 0.674, 0.3293, 0.8876], ["Ti", 0.4355, 0.7836, 0.7901], ["O", 0.4269, 0.4049, 0.8903], ["Ti", 0.1095, 0.8169, 0.9008], ["Ti", 0.7325, 0.6378, 0.7657], ["Ti", 0.6937, 0.1511, 0.5284], ["N", 0.3839, 0.6216, 0.7777], ["Ti", 0.7614, 0.2623, 0.9416], ["O", 0.4675, 0.1297, 0.8936], ["Ti", 0.3412, 0.9781, 0.702], ["Ti", 0.9522, 0.7757, 0.8035], ["Ti", 0.2928, 0.4149, 0.6895], ["O", 0.6004, 0.2395, 0.9643], ["Ti", 0.3323, 0.1787, 0.6399], ["N", 0.319, 0.1107, 0.8199], ["O", 0.8649, 0.3638, 0.4485], ["O", 0.4256, 0.451, 0.4645], ["N", 0.0045, 0.3481, 0.5984], ["O", 0.2836, 0.8403, 0.8065], ["Ti", 0.0881, 0.1442, 0.7005], ["O", 0.0178, 0.7616, 0.508], ["O", 0.3696, 0.8521, 0.4579], ["O", 0.4584, 0.3933, 0.7329], ["O", 0.7175, 0.3355, 0.7115], ["Ti", 0.8807, 0.8718, 0.5105], ["O", 0.2096, 0.193, 0.8918], ["O", 0.0482, 0.9635, 0.906], ["O", 0.0163, 0.7529, 0.8592], ["O", 0.7967, 0.2537, 0.5537], ["Ti", 0.4955, 0.5685, 0.7341], ["O", 0.606, 0.0043, 0.8179], ["O", 0.4411, 0.4926, 0.5545], ["Ti", 0.4859, 0.6608, 0.6061], ["Ti", 0.2283, 0.5361, 0.7901], ["In", 0.8681, 0.0092, 0.909], ["O", 0.8836, 0.8843, 0.9837], ["O", 0.0758, 0.1022, 0.8157], ["O", 0.7756, 0.0863, 0.6315], ["O", 0.5364, 0.7739, 0.6477], ["Ti", 0.9405, 0.0458, 0.7792], ["In", 0.2386, 0.6788, 0.6639], ["O", 0.1802, 0.4679, 0.5418], ["Ti", 0.594, 0.3292, 0.7579], ["O", 0.118, 0.1331, 0.9905], ["Ti", 0.6834, 0.8571, 0.8389], ["N", 0.2165, 0.4029, 0.8341], ["O", 0.209, 0.4771, 0.9438], ["O", 0.0098, 0.5248, 0.48], ["In", 0.638, 0.6799, 0.5167], ["N", 0.4472, 0.0698, 0.6633], ["O", 0.7701, 0.7131, 0.8188], ["O", 0.006, 0.9207, 0.633], ["O", 0.2817, 0.8842, 0.8904], ["O", 0.2045, 0.0458, 0.6566], ["Ti", 0.085, 0.6174, 0.5196], ["N", 0.992, 0.1, 0.5812], ["O", 0.2001, 0.9038, 0.5641], ["O", 0.3187, 0.6839, 0.6044], ["N", 0.5113, 0.7533, 0.5573], ["O", 0.0522, 0.2306, 0.7463], ["O", 0.9667, 0.0109, 0.7198], ["O", 0.3131, 0.825, 0.6948], ["N", 0.888, 0.7076, 0.7477], ["O", 0.5932, 0.5242, 0.626], ["Ti", 0.0293, 0.5821, 0.7332], ["N", 0.5345, 0.2118, 0.5515], ["O", 0.5865, 0.7398, 0.7553], ["Ti", 0.864, 0.2466, 0.6085], ["O", 0.8354, 0.1829, 0.7722], ["O", 0.4083, 0.3303, 0.6418], ["O", 0.9201, 0.4523, 0.7333], ["N", 0.0558, 0.665, 0.6806], ["O", 0.7587, 0.0694, 0.9604], ["O", 0.2282, 0.2537, 0.6854], ["O", 0.7982, 0.7658, 0.6486], ["In", 0.9491, 0.8302, 0.6919], ["O", 0.1934, 0.4768, 0.6464], ["Ti", 0.8543, 0.6763, 0.5984], ["O", 0.7026, 0.1871, 0.4711], ["Ti", 0.4031, 0.7604, 0.8905], ["O", 0.9474, 0.9917, 0.4773], ["O", 0.7522, 0.607, 0.564], ["O", 0.2979, 0.633, 0.878], ["Ti", 0.8745, 0.9856, 0.5986], ["N", 0.2551, 0.6567, 0.4931], ["O", 0.6281, 0.6186, 0.9843], ["In", 0.5444, 0.3607, 0.5939], ["O", 0.9451, 0.2295, 0.6754], ["O", 0.4657, 0.7567, 0.9456], ["N", 0.6188, 0.6144, 0.453], ["O", 0.8484, 0.9323, 0.809], ["O", 0.3049, 0.0262, 0.9562], ["O", 0.9194, 0.2629, 0.9676], ["N", 0.6672, 0.5956, 0.704], ["Ti", 0.3866, 0.1566, 0.5306], ["Ti", 0.3172, 0.0649, 0.8995], ["Ti", 0.3307, 0.4743, 0.5128], ["Ti", 0.7191, 0.4723, 0.6649], ["O", 0.8431, 0.1877, 0.8921], ["O", 0.5378, 0.2628, 0.8129], ["O", 0.4558, 0.0403, 0.4923], ["O", 0.0631, 0.7453, 0.9525], ["Ti", 0.1937, 0.2223, 0.8349], ["O", 0.7387, 0.884, 0.8895], ["O", 0.0583, 0.8931, 0.7827], ["O", 0.8746, 0.8248, 0.5706], ["O", 0.7638, 0.4318, 0.9573], ["O", 0.7176, 0.3216, 0.6289], ["Ti", 0.0345, 0.495, 0.6238], ["N", 0.3853, 0.3628, 0.9898], ["O", 0.0875, 0.6352, 0.7885], ["O", 0.8668, 0.5271, 0.6415], ["O", 0.4296, 0.9593, 0.756], ["N", 0.5143, 0.7829, 0.8456], ["O", 0.0166, 0.6146, 0.5809], ["O", 0.5725, 0.1598, 0.7417], ["In", 0.8552, 0.3421, 0.8464], ["Ti", 0.4958, 0.089, 0.7906], ["Ti", 0.276, 0.4679, 0.8885], ["O", 0.6983, 0.9234, 0.7052], ["Ti", 0.1358, 0.0092, 0.6012], ["In", 0.1352, 0.2752, 0.5544], ["N", 0.2788, 0.2747, 0.498]]}, "definitions": "The barrier for holes is the channel's valence edge less the insulator's, and that for electrons is the insulator's conduction edge less the channel's. By our own rule, the glass's valence edge passes over one filled level for every 20 anions, which in oxides usually puts it 0.2 to 0.7 eV under the highest, and with nitrogen can put it further. Its conduction edge passes over up to as many empty levels that are spread over fewer than ten atoms.", "notes_on_the_results": {"why_null": "Most of this design's stacks have no gap, so charge can cross their interfaces and pin the line-up. The mean barriers are left null, as are those of each stack with no gap."}, "run_times": ["r²SCAN and HSE06 on the channel's crystal in our DFT code (8 atoms): 26 s on 16 vCPUs (Intel Xeon).", "melt, quench and vibrations of the glass with PET-MAD, 6 runs (109 atoms): 823 to 2,716 s each on 4 vCPUs (AMD EPYC, Intel Xeon).", "r²SCAN relaxation of the glass in our DFT code, 6 runs (109 atoms): 201 to 490 s each on 16 vCPUs (AMD EPYC, Intel Xeon).", "levels of the glass in our DFT code, once with HSE06 and twice with dielectric-dependent PBE0, 6 runs (109 atoms): 264 to 1,374 s each on 16 vCPUs (AMD EPYC, Intel Xeon).", "melt and quench of the insulator on the channel with PET-MAD, 10 runs (225 atoms): 664 to 1,146 s each on 16 vCPUs (AMD EPYC, Intel Xeon).", "r²SCAN relaxation of the stack in our DFT code, 10 runs (225 atoms): 151 to 604 s each on 16 vCPUs (AMD EPYC, Intel Xeon)."]}